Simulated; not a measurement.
{"formula": "Ag2PdRuF8", "space_group": "P-1", "property": "band gap", "method": {"name": "HSE06, without phonons or spin–orbit coupling", "program": "dft", "known_error": "In our one test on a magnet of a 4d or 5d metal HSE06's gap was about 2 eV wider than the measured one, and in 44 magnetic insulators of 3d metals it missed by 0.7 eV on average."}, "notes": ["Whether the gap is direct is judged in the zone of the magnetic cell, which is twice as large as the crystal's primitive cell and folds its bands.", "The remaining notes are on the crystal's structure and ground state.", "r²SCAN can choose the wrong magnetic order, or give one to a crystal that really has none."], "caution": "The crystal's structure or ground state is in some doubt; see the notes after the results.", "values": {"band_gap_eV": 2.2, "gap_type": "indirect, but nearly direct", "least_direct_gap_eV": 2.21}, "structure": {"cell": {"a": 4.75, "b": 5.235, "c": 7.03, "alpha": 87.22, "beta": 90.59, "gamma": 87.19}, "sites": [["Ag", "2i", 0.4451, 0.5186, 0.7444], ["Pd", "1a", 0, 0, 0], ["Ru", "1b", 0, 0, 0.5], ["F", "2i", 0.148, 0.1227, 0.7407], ["F", "2i", 0.1112, 0.2962, 0.3497], ["F", "2i", 0.3007, 0.7296, 1.0144], ["F", "2i", 0.3385, 0.8036, 0.4614]], "relaxed_in": "r²SCAN", "starting_structure": "a calculated one from the Alexandria database"}, "ground_state": {"method": "r²SCAN", "program": "dft", "energy_above_hull_meV_per_atom": 36, "band_gap_eV": 0.72, "magnetic_order": "antiferromagnetic"}, "notes_on_the_results": {"notes": ["The remaining notes are on the crystal's structure and ground state.", "The ground state leaves out spin–orbit coupling, which is strong on Ru, and can change or remove the moments, and with them the order and any gap."]}, "run_times": {"this_property": ["HSE06 single point with band energies (24 atoms, 24 k-points, bands at 7 k-points, spin-polarised): 2.3 min on 16 vCPUs (AMD EPYC)."]}}